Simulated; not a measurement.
{"formula": "Rb2Se", "space_group": "Fm-3m", "property": "Seebeck coefficient against doping and temperature", "of": {"carriers": "electrons"}, "method": {"name": "Boltzmann equation at a constant relaxation time, on r²SCAN's bands with spin–orbit coupling and without rVV10", "program": "The DFT code and BoltzTraP2 26.3.1", "known_error": "In our only tests with gaps over 1 eV in r²SCAN, on three oxides and TiCoSb, whose gaps reach 2.2 eV, it fell short of all 14 measured coefficients, typically by a third."}, "notes": ["BoltzTraP2 interpolated the bands from 37 k-points that symmetry leaves distinct, and misses further points near the edges by about 1 meV.", "Each mass is that of one parabolic band with as many electrons and the same conductivity or Seebeck coefficient.", "While one sign of carrier conducts, the coefficient depends on how the relaxation time changes with energy, and not on its length. The second set of values has scattering in proportion to the density of states, which in doped crystals missed measurements by more, nearly always falling short, and sometimes had the wrong sign.", "The highest power factor is sought among the dopings of 10¹⁷ to 10²¹ per cm³ that give the coefficient the carriers' own sign, and leave the Fermi level within 0.5 eV of the gap.", "Doping only moves the Fermi level in the static crystal's bands, which is crude at 10²¹ per cm³. Phonon drag and polarons are left out, and whether the crystal can be so doped or so heated isn't calculated.", "The remaining notes are on the crystal's structure and ground state.", "The gap in r²SCAN+rVV10 is typically 20 to 30% too narrow, by our tests."], "caution": "Some of these results are doubtful; see the notes after them.", "structure": {"cell": {"a": 7.98}, "sites": [["Rb", "8c", 0.25, 0.25, 0.25], ["Se", "4a", 0, 0, 0]], "relaxed_in": "r²SCAN+rVV10", "starting_structure": "a measured one from the Crystallography Open Database"}, "values": {"net_doping_per_cm3": [1e+18, 1e+19, 1e+20, 1e+21], "seebeck_coefficient_microvolt_per_K": {"300 K": [-353, -168, -47, null], "600 K": [-443, -249, -91, null], "900 K": [-496, -301, -127, null]}, "seebeck_coefficient_with_scattering_by_density_of_states_microvolt_per_K": {"300 K": [-304, -128, -28, null], "600 K": [-393, -203, -58, null], "900 K": [-445, -251, -86, null]}, "conductivity_over_relaxation_time_1e18_per_ohm_m_s": {"300 K": [0.083, 0.82, 7.6, null], "600 K": [0.08, 0.8, 7.5, null], "900 K": [0.078, 0.78, 7.4, null]}, "fermi_level_above_the_conduction_band_bottom_eV": {"300 K": [-0.04, 0.04, 0.22, null], "600 K": [-0.14, 0.0, 0.21, null], "900 K": [-0.25, -0.06, 0.19, null]}, "conductivity_mass_in_electron_masses": {"300 K": [0.34, 0.34, 0.37, null], "600 K": [0.35, 0.35, 0.37, null], "900 K": [0.36, 0.36, 0.38, null]}, "seebeck_mass_in_electron_masses": {"300 K": [0.33, 0.33, 0.34, null], "600 K": [0.34, 0.34, 0.35, null], "900 K": [0.34, 0.34, 0.35, null]}, "highest_power_factor_over_relaxation_time_1e10_W_per_m_K2_s": {"300 K": 2.4, "600 K": 6.6, "900 K": 12}, "doping_at_that_power_factor_per_cm3": {"300 K": 2e+19, "600 K": 5e+19, "900 K": 9e+19}, "seebeck_coefficient_at_that_power_factor_microvolt_per_K": {"300 K": -128, "600 K": -135, "900 K": -134}, "gap_of_these_bands_eV": 2.17}, "ground_state": {"method": "r²SCAN+rVV10", "program": "dft", "energy_above_hull_meV_per_atom": 0, "magnetic_order": "none"}, "notes_on_the_results": {"notes": ["The bands have a gap of 2.17 eV, against a gap of 2.25 eV without spin–orbit coupling. Without spin–orbit coupling the ground state has a narrower gap, of 2.12 eV, but these bands' own was kept.", "Within 0.3 eV of their bottom, the conduction bands have minima at Γ (one valley).", "A null Seebeck coefficient at one doping is where the Fermi level would lie over 0.5 eV beyond the gap, which wasn't calculated."]}, "run_times": {"this_property": ["r²SCAN single point, 2 runs (3 atoms): 2 s (4×4×4 k-mesh) and 5 s (7×7×7 k-mesh) on 4 vCPUs (AMD EPYC).", "r²SCAN single point with band energies, 2 runs (3 atoms, 4×4×4 k-mesh): 4 s (bands at 33 k-points) and 4 s (bands at 6 k-points) on 4 vCPUs (AMD EPYC).", "r²SCAN+SOC single point with band energies, 3 runs (3 atoms, 4×4×4 k-mesh): from 7 s (bands at 10 k-points) to 8 s (bands at 43 k-points) on 4 vCPUs, summing to 23 s.", "BoltzTraP2, band interpolation and Boltzmann transport (3 atoms, 4 bands, 37 irreducible k-points): 4 s on 4 vCPUs (AMD EPYC).", "BoltzTraP2, band interpolation and search for valleys (3 atoms, 4 bands, 37 irreducible k-points): 2 s on 4 vCPUs (AMD EPYC).", "Together these used 2.9 vCPU-minutes."]}}